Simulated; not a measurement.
{"formula": "MoC", "space_group": "P-6m2", "property": "core-level binding energy in X-ray photoemission", "of": {"line": "Mo 3d5/2"}, "method": {"name": "HSE06 without the valence electrons' spin–orbit coupling, with a core electron lifted to the Fermi level on one atom in a supercell of 54 atoms, and the valence electrons relaxed (ΔSCF)", "program": "dft", "known_error": "In our tests without moments, this calculation in HSE06 put 15 measured lines of elements past Ti too low by 0.4 to 2.8 eV, so only differences between one element's crystals should be set against measurements."}, "notes": ["The energies are the calculation's own, with no measured line to set their scale. In the supercell, the DFT code's search for a lower state of the electrons was off. Satellites, vibrations and surfaces are left out."], "structure": {"cell": {"a": 2.911, "c": 2.817}, "sites": [["Mo", "1a", 0, 0, 0], ["C", "1d", "1/3", "2/3", 0.5]], "relaxed_in": "r²SCAN", "starting_structure": "a calculated one from the Materials Project"}, "values": {"binding_energy_from_the_fermi_level_eV": 226.86, "counted_from": "the Fermi level"}, "ground_state": {"method": "r²SCAN", "program": "dft", "energy_above_hull_meV_per_atom": 0, "magnetic_order": "none"}, "notes_on_the_results": {"notes": ["The same calculation in plain r²SCAN gives 228.43 eV. Part of that difference is the core's own, and alike in all of the element's crystals."]}, "run_times": {"this_property": ["HSE06 single point (2 atoms, 12×12×12 k-mesh): 15 s on 16 vCPUs (AMD EPYC).", "HSE06 ΔSCF core-level binding energy from a ground state and a spin-polarised core-hole run (54 atoms, 4×4×4 k-mesh): 16 min on 32 vCPUs (AMD EPYC).", "r²SCAN single point (2 atoms, 12×12×12 k-mesh): 5 s on 4 vCPUs (AMD EPYC).", "r²SCAN ΔSCF core-level binding energy from a ground state and a spin-polarised core-hole run (54 atoms, 4×4×4 k-mesh): 46 s on 16 vCPUs (AMD EPYC).", "Together these used 8.8 vCPU-hours."]}}